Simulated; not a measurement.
{"material": "amorphous C₇₈B₉Si₈N₅ at 3.133 g/cm³", "family": "covalent amorphous films", "design": {"base": "C", "second": "Si", "second_percent": 8, "third": "N", "third_percent": 5, "fourth": "B", "fourth_percent": 9, "packing": 98}, "nominal_atomic_percent": {"B": 9.0, "C": 78.0, "N": 5.0, "Si": 8.0}, "method": "One cell of this glass, which learned potentials quenched from the melt and DFT then relaxed. One cell's values scatter about the glass's. Springs hindered gas molecules from forming while it was hot, and where there is Si they also hinder any O from bonding to C or H. The density is an input. So fast a quench leaves far more dangling bonds than a real film has, and the composition may really crystallise or unmix. VASP then calculated the cells in r²SCAN+rVV10 at one k-point, without spin. A cell counts as relaxed if no force is over 0.15 eV/Å. A learned potential proposes how the ions follow a strain or a field, and directions in which it slides are pinned. That can leave one cell's modulus a fifth too high. The moduli are Voigt's averages, an upper bound. Neighbours are counted within 0.4 Å of the sum of their covalent radii but not across four-membered rings, and their means are over the atoms other than hydrogen. The mean bond length averages each kind of bond's median, and leaves out bonds to hydrogen. The formation energy is from the elements' crystals and molecules, whose runs had their own cutoff and k-meshes, with no correction. The electrons' responses are plain r²SCAN's. The spectrum is of independent electrons on a finer mesh, with the empty bands raised by HSE06's shift. The index is at 633 nm, from ε∞ in a finite field, with that spectrum's dispersion. A defect's absorption can pull a cell's index below √ε∞.", "check_against_measurements": {"summary": "Against measurements on deposited films, at their measured densities, this method's mean error, and its root-mean-square error in a change, were: Young's modulus 15% high and 31% (9 cases, and 4 with no value); index 31% high and 76% (10 cases, and 7 with no value); dielectric constant κ 4% low and 23% (13 cases, and 1 with no value). Over amorphous materials of all sorts, they were 1% high and 2% for 50 bond lengths, and 1% high and 13% for 53 coordination numbers. The index did no better than predicting no change. No formation energy or thermal conductivity was compared.", "properties": {"Young's modulus": {"bar": "missed, with an error in a change of 31%, against a bar of 22% and 143% for predicting no change", "least_change_taken_as_resolved": "37%"}, "dielectric constant κ": {"bar": "missed, with an error in a change of 23%, against a bar of 15% and 40% for predicting no change", "least_change_taken_as_resolved": "27%"}, "mean bond length": {"bar": "missed, with an error in a change of 2.7% among films, against a bar of 2% and 22% for predicting no change", "least_change_taken_as_resolved": "4%"}, "mean coordination number": {"bar": "missed, with an error in a change of 13% (15% among films), against a bar of 10% and 69% for predicting no change", "least_change_taken_as_resolved": "17%"}}, "failed": {"refractive index": "an error in a change of 76%, against a bar of 3.5% and 18% for predicting no change"}}, "atoms_in_the_cell": {"B": 9, "C": 78, "N": 5, "Si": 8}, "density_g_per_cm3": 3.133, "youngs_modulus_gpa": 588.904, "mean_coordination": 3.9, "mean_bond_length_angstrom": 1.596, "formation_energy_ev_per_atom": 0.468, "pressure_gpa": 8.966, "refractive_index": 2.751, "bulk_modulus_gpa": 317.515, "shear_modulus_gpa": 247.256, "electronic_dielectric_constant": 7.884, "hse06_gap_between_levels_at_gamma_ev": 1.32, "failures": ["It gave no ions' response. The learned potential, which proposes the ions' moves, kept sliding into other minima."], "structure_from_the_learned_potential": {"cubic_cell_side_angstrom": 8.897, "positions_angstrom": {"B": [[1.322, 2.065, 2.118], [5.532, 1.619, 2.353], [8.097, 0.601, 5.729], [3.486, 3.214, 1.75], [5.446, 5.927, 4.876], [5.609, 0.237, 7.204], [8.817, 7.459, 6.327], [4.886, 7.562, 0.179], [8.378, 4.931, 7.246]], "C": [[2.321, 3.613, 6.853], [6.95, 0.736, 0.44], [4.522, 0.179, 8.405], [0.741, 8.296, 8.537], [3.215, 3.132, 4.693], [2.197, 4.093, 4.455], [5.974, 1.793, 4.915], [2.51, 6.775, 7.679], [4.465, 1.288, 4.988], [6.958, 0.106, 7.956], [6.273, 3.867, 3.625], [4.034, 5.547, 5.805], [4.056, 4.63, 1.523], [6.547, 7.244, 0.586], [7.178, 7.486, 8.129], [3.454, 7.895, 5.842], [8.748, 6.556, 3.288], [6.138, 0.012, 2.617], [8.069, 3.574, 0.82], [6.745, 3.305, 0.389], [2.59, 5.367, 5.165], [7.152, 8.858, 3.699], [4.878, 6.445, 7.851], [8.545, 8.838, 1.775], [6.191, 4.584, 8.636], [7.749, 6.807, 5.386], [6.307, 6.974, 5.813], [8.685, 7.27, 7.879], [8.578, 0.613, 3.252], [3.779, 1.894, 2.54], [1.634, 4.448, 5.827], [2.269, 8.693, 6.375], [0.783, 8.01, 1.134], [2.692, 1.181, 6.72], [6.732, 0.488, 5.02], [2.57, 1.2, 1.742], [8.304, 5.276, 0.812], [0.071, 2.85, 6.39], [3.633, 2.044, 4.019], [4.917, 1.792, 8.667], [6.517, 4.643, 4.906], [8.624, 2.318, 1.555], [4.63, 4.351, 6.544], [8.672, 5.284, 3.757], [8.098, 0.809, 7.293], [3.719, 2.642, 0.191], [0.243, 0.852, 8.42], [1.739, 5.754, 8.123], [6.084, 2.537, 3.601], [4.015, 1.827, 6.324], [5.272, 1.775, 7.163], [6.956, 8.449, 1.441], [7.961, 5.192, 5.023], [3.677, 4.212, 8.872], [6.074, 1.965, 0.685], [6.842, 4.95, 7.314], [0.098, 8.804, 4.611], [0.144, 4.316, 6.006], [3.64, 3.251, 6.162], [3.084, 0.443, 8.157], [1.556, 2.312, 6.971], [8.072, 7.591, 4.137], [0.215, 5.843, 8.256], [6.334, 2.535, 6.31], [6.114, 4.069, 6.228], [6.301, 6.497, 7.228], [1.277, 1.927, 8.387], [4.509, 8.625, 4.995], [8.341, 1.084, 0.805], [4.758, 4.835, 8.073], [2.605, 1.555, 0.162], [2.081, 8.175, 7.813], [6.796, 5.708, 0.876], [2.291, 4.396, 8.213], [7.809, 2.13, 6.621], [3.783, 6.697, 6.816], [5.806, 8.429, 5.761], [0.042, 2.089, 3.02]], "N": [[1.096, 8.106, 5.482], [1.831, 3.485, 1.882], [3.885, 7.459, 1.351], [2.712, 7.467, 3.235], [5.234, 6.285, 3.418]], "Si": [[2.265, 7.053, 4.75], [5.711, 5.061, 2.306], [4.697, 7.875, 3.177], [0.694, 6.297, 1.712], [0.832, 3.792, 3.326], [2.446, 8.373, 1.801], [3.051, 6.031, 2.015], [1.023, 3.471, 0.327]]}}, "structure_relaxed_by_dft": {"cubic_cell_side_angstrom": 8.897, "positions_angstrom": {"B": [[1.332, 2.081, 2.11], [5.536, 1.655, 2.362], [8.124, 0.618, 5.69], [3.329, 3.445, 2.139], [5.405, 5.932, 4.892], [5.619, 0.265, 7.213], [8.82, 7.414, 6.337], [4.889, 7.564, 0.185], [8.367, 4.96, 7.251]], "C": [[2.309, 3.604, 6.877], [6.976, 0.729, 0.434], [4.534, 0.152, 8.398], [0.747, 8.28, 8.523], [3.193, 3.15, 4.698], [2.152, 4.103, 4.491], [5.979, 1.799, 4.883], [2.51, 6.745, 7.686], [4.464, 1.298, 4.95], [6.965, 0.099, 7.939], [6.283, 3.882, 3.642], [4.023, 5.536, 5.82], [4.062, 4.618, 1.556], [6.558, 7.225, 0.599], [7.172, 7.471, 8.131], [3.465, 7.89, 5.837], [8.766, 6.552, 3.296], [6.126, 0.034, 2.604], [8.073, 3.599, 0.835], [6.775, 3.3, 0.373], [2.574, 5.372, 5.188], [7.164, 8.871, 3.682], [4.856, 6.437, 7.87], [8.557, 8.827, 1.769], [6.207, 4.61, 8.66], [7.748, 6.788, 5.391], [6.292, 6.992, 5.814], [8.686, 7.257, 7.884], [8.584, 0.587, 3.236], [3.796, 1.994, 2.487], [1.62, 4.459, 5.864], [2.246, 8.661, 6.357], [0.799, 8.008, 1.122], [2.686, 1.153, 6.695], [6.748, 0.507, 5.003], [2.612, 1.278, 1.691], [8.344, 5.244, 0.807], [0.076, 2.787, 6.315], [3.619, 2.069, 4.002], [4.916, 1.695, 8.706], [6.483, 4.664, 4.918], [8.697, 2.317, 1.528], [4.619, 4.337, 6.572], [8.641, 5.294, 3.775], [8.109, 0.782, 7.265], [3.784, 2.536, 8.858], [0.251, 0.828, 8.394], [1.758, 5.729, 8.17], [6.099, 2.554, 3.594], [4.004, 1.823, 6.28], [5.295, 1.751, 7.054], [6.957, 8.451, 1.437], [7.922, 5.217, 5.043], [3.694, 4.1, 0.026], [6.112, 1.97, 0.65], [6.836, 4.967, 7.322], [0.108, 8.784, 4.601], [0.118, 4.292, 6.03], [3.63, 3.25, 6.163], [3.074, 0.429, 8.106], [1.544, 2.289, 6.93], [8.073, 7.597, 4.147], [0.219, 5.83, 8.275], [6.339, 2.554, 6.293], [6.106, 4.076, 6.244], [6.289, 6.494, 7.237], [1.26, 1.915, 8.337], [4.511, 8.641, 4.996], [8.37, 1.075, 0.786], [4.755, 4.814, 8.114], [2.624, 1.562, 0.111], [2.07, 8.153, 7.786], [6.807, 5.702, 0.883], [2.295, 4.35, 8.26], [7.805, 2.115, 6.613], [3.777, 6.683, 6.826], [5.819, 8.448, 5.734], [0.063, 2.055, 3.027]], "N": [[1.087, 8.078, 5.491], [1.816, 3.555, 2.003], [3.898, 7.488, 1.337], [2.686, 7.55, 3.226], [5.118, 6.269, 3.425]], "Si": [[2.284, 7.058, 4.738], [5.742, 5.076, 2.332], [4.697, 7.906, 3.19], [0.72, 6.29, 1.722], [0.728, 3.753, 3.43], [2.46, 8.427, 1.766], [3.096, 6.09, 2.026], [1.048, 3.404, 0.406]]}}, "run_times": ["melt and quenches on learned NEPs in LAMMPS, and an anneal on PET-MAD-S 1.6, 6 runs (100 atoms): 3,282 to 3,587 s each on 4 vCPUs (Intel Xeon).", "r²SCAN+rVV10 relaxation in VASP, 6 runs (100 atoms): 257 to 851 s each on 16 vCPUs (AMD EPYC, Intel Xeon).", "r²SCAN response to a field in VASP, 3 runs (100 atoms): 613 to 865 s each on 16 vCPUs (AMD EPYC, Intel Xeon).", "r²SCAN+rVV10 force constants in VASP, with no result, 2 runs: 248 to 267 s each on 16 vCPUs (Intel Xeon).", "r²SCAN+rVV10 elastic constants in VASP, 6 runs (100 atoms): 419 to 748 s each on 16 vCPUs (AMD EPYC, Intel Xeon).", "HSE06 levels in VASP, 4 runs (100 atoms): 64 to 80 s each on 16 vCPUs (AMD EPYC, Intel Xeon).", "r²SCAN optical spectrum in VASP, 4 runs (100 atoms): 165 to 298 s each on 16 vCPUs (AMD EPYC, Intel Xeon).", "r²SCAN+rVV10 force constants in VASP (100 atoms): 626 s on 16 vCPUs (AMD EPYC).", "r²SCAN response to a field in VASP, with no result: 36 s on 16 vCPUs (AMD EPYC)."]}